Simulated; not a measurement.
{"fragment": "C6H6", "formula": "C6H6", "covered_by": "CN*, 5 in the cell, or 4.5 a nm²", "abbreviations": {"C6H6": "benzene, C6H6"}, "face": "Mo(110)", "about": "Part of a network of reactions for the thermal atomic layer deposition of Mo on itself. The slab was cut from the crystal at rev-vdW-DF2's lattice (a = 3.149 Å), and is 6.7 Å thick, with its lowest 50% of atoms held. In rev-vdW-DF2's tests of this slab with Cl, CO and an adatom, a finer k-mesh than the energies' moved an energy of adsorption by up to 0.03 eV (1.5%), a wider cell (where the site was the same) by 0.02 eV (0.8%), and more held layers by 0.02 eV (0.9%), where the percentages are of those energies' mean size. ", "method": "Plane-wave PAW DFT in our DFT code. rev-vdW-DF2 made the structures and vibrations, from starts that learned potentials proposed, and r²SCAN+rVV10, optB88-vdW and RPBE are single points on those structures. optB88-vdW is close kin to rev-vdW-DF2, so their agreement shows little. RPBE has no dispersion, so it binds large fragments too weakly, to the slab and to each other. A star marks what is adsorbed. Energies are electronic, with no zero-point energy unless they say so. PET-MAD ran with D3 dispersion. The slab is Mo64, with its lowest 32 atoms held, in a cell of 1.12 nm² by 22.5 Å, with a dipole correction. Its k-mesh is 2×2 shifted for structures and 3×3 for energies, which are extrapolated from a Gaussian smearing of 0.2 eV. Each energy had a search for lower electronic states. rev-vdW-DF2's also tested for a magnet, and the other methods have spin only where it found one. In a bond or a structure the slab's atoms are marked (s) and the layer's (l), and z is from the slab's highest atom under the layer alone. Atoms count as bonded within 1.22 times the sum of their covalent radii plus 0.1 Å, and hollows of different stacking aren't told apart. Wavenumbers are with the slab held still, so by the reduced mass the stretch of a bond to one of its atoms is too low, by up to about half where that atom is much the lighter. The layer is held still too, so the stretch of a heavy atom's bond to one of its light atoms can be several times too low. The layer's copies are spectators, and whatever the equation names is added to them. Every structure has that same count, which stay whole on the slab but are arranged anew, and its energy is taken against the layer alone, as its own search arranged it, which needn't be the lowest way. What is added can squeeze the spectators into the rest of a small cell, which can cost more than on a wide face at this coverage. Only a metal atom that is added, bare or in a complex, may bond to spectators, and not if one of its ligands is their like. Any other bond to one counts as another species, and so as another step. Whether such a layer would form, or last at a process's temperature, isn't tested here.", "the_layer_alone_in_rev-vdW-DF2": {"copies_by_their_bonds": {"C to 3 Mo; N to 3 Mo": 5}}, "known_errors": ["Against 9 binding energies of H, O and small molecules on Ru, Rh and Ir, derived from measurements, the mean absolute error was 0.33 eV (29% of the mean size) in rev-vdW-DF2, 0.49 (43%) in r²SCAN+rVV10, 0.33 (29%) in optB88-vdW and 0.29 (25%) in RPBE. In rev-vdW-DF2, all of them were too strong. RPBE's error is mostly that of NH₃ and two alkanes, which it binds too weakly or not at all. In rev-vdW-DF2, 7 differences between them of over 0.2 eV (0.61 on average) were 25% off, and 100% had the right sign. So rev-vdW-DF2 missed our pass mark (0.2 eV and 25%, with differences under 50% off and 85% right in sign). Trends between faces are barely tested. No measured case had a halogen, a precursor or a large ligand, or was on Mo or a compound.", "That check is of clean faces. Among spectators only two values were checked, water's binding among O on Ru and CO's barrier to burning among O on Rh (with 0.44 of a layer, against the measured 0.5), and the mean absolute error was 0.18 eV (20% of the mean size) in rev-vdW-DF2, 0.33 (37%) in r²SCAN+rVV10, 0.18 (21%) in optB88-vdW and 0.27 (30%) in RPBE. These are too few for a pass.", "A lower arrangement may exist. A fragment that is no step's reactant has seldom had such a start.", "Of 161 random states and tops on covered faces, a search twice as long from another seed found one lower by over 0.1 eV for 29 (18%), by 1.12 eV at most, and only a higher one for 25. It found one for 1 of the 2 that had none.", "In 14 random cases with no spin in the narrower cells, VASP's r²SCAN+rVV10 gave the saddles' heights over their two ends within 0.008 eV of this program's on average (1.0% of their mean size), and 0.04 eV at worst."], "search": "The learned potential PET-MAD relaxed 72 starts, and then 32 changes to the lowest. Some were set aside, as it broke up (1 start). Another learned potential relaxed the lowest again. DFT relaxed 4 of the proposed structures.", "reaction": "C6H6(g) → C6H6*", "its_energy_eV": {"covered": {"rev-vdW-DF2": -1.82, "r²SCAN+rVV10": -2.11, "optB88-vdW": -1.6, "RPBE": 0.08, "range": "2.19 eV, 156% of their mean size (0.51 eV without RPBE)", "signs": "differ, but only by RPBE's"}, "clean": {"rev-vdW-DF2": -2.52, "r²SCAN+rVV10": -2.8, "optB88-vdW": -2.33, "RPBE": -0.94}}, "rise_from_the_clean_face_eV": {"rev-vdW-DF2": 0.7, "r²SCAN+rVV10": 0.69, "optB88-vdW": 0.72, "RPBE": 1.02, "range": "0.33 eV, 42% of their mean size (0.03 eV without RPBE)", "signs": "agree"}, "in_rev-vdW-DF2": {"bonded": "C to 2 Mo (×4); C to 1 Mo (×2)", "bonded_on_the_clean_face": "C to 2 Mo (×2); C to 1 Mo (×3); C to 3 Mo", "bonds_to_the_slab_Å": {"C1–Mo(s)": [2.46, 2.59], "C3–Mo(s)": [2.24], "C5–Mo(s)": [2.45, 2.6], "C7–Mo(s)": [2.46, 2.59], "C9–Mo(s)": [2.24], "C11–Mo(s)": [2.46, 2.59]}, "own_bonds_Å": {"C1–C3": 1.43, "C3–C5": 1.43, "C5–C7": 1.46, "C7–C9": 1.43, "C1–C11": 1.46, "C9–C11": 1.43}, "bader_charge_e": -0.64, "bader_charges_e": {"C1": -0.18, "C3": -0.17, "C5": -0.18, "C7": -0.18, "C9": -0.17, "C11": -0.18}, "work_function_eV": {"the_layer_alone": 5.12, "with_it": 4.44}, "wavenumbers_cm-1": "135 181 182 251 256 323 363 470 552 569 599 721 727 831 865 867 876 877 909 968 1002 1103 1108 1134 1290 1313 1367 1378 1390 1405 3086 3090 3093 3099 3100 3104", "to_the_nearest_spectators_Å": ["H8–N(l) 2.80", "C5–N(l) 2.82", "C1–N(l) 2.82"], "structure_Å": "C1 0.00 0.00 1.99; H2 1.03 -0.10 2.34; C3 -0.59 1.30 2.12; H4 -0.02 2.10 2.59; C5 -2.01 1.42 1.99; H6 -2.46 2.35 2.33; C7 -2.85 0.23 1.98; H8 -3.88 0.33 2.32; C9 -2.26 -1.08 2.10; H10 -2.83 -1.88 2.57; C11 -0.84 -1.19 1.98; H12 -0.40 -2.13 2.32; Mo(s) -0.49 1.42 -0.12; Mo(s) 0.35 -1.11 -0.17; Mo(s) -3.16 1.37 -0.17; Mo(s) -2.33 -1.18 -0.14; N(l) -6.33 -0.23 1.07; N(l) -4.53 2.33 1.11; N(l) 1.70 -2.08 1.13"}, "run_times": ["a search for a fragment's layers with the learned potential PET-MAD (82 atoms): 533 s on 16 vCPUs (AMD EPYC).", "anneals by molecular dynamics, and relaxations with a learned potential, and not DFT (74 atoms): 104 s on one shared H100.", "relaxations with a learned potential, and not DFT, 2 runs (74 to 86 atoms): 1 s each on one shared H100.", "rev-vdW-DF2 relaxation of a slab in our DFT code, 9 runs (74 to 86 atoms): 49 to 224 s each on 16 vCPUs (AMD EPYC, Intel Xeon).", "rev-vdW-DF2 single point on a slab in our DFT code, with a search for lower electronic states, 3 runs (74 to 86 atoms): 39 to 1,149 s each on 16 vCPUs (AMD EPYC, Intel Xeon).", "a search for a fragment's poses with the learned potential PET-MAD (76 atoms): 337 s on 16 vCPUs (AMD EPYC).", "a search for a fragment's poses among spectators with the learned potential PET-MAD (86 atoms): 246 s on 16 vCPUs (AMD EPYC).", "r²SCAN+rVV10 single point on a slab in our DFT code, with a search for lower electronic states, 2 runs (74 to 86 atoms): 158 to 171 s each on 16 vCPUs (AMD EPYC).", "optB88-vdW single point on a slab in our DFT code, with a search for lower electronic states, 2 runs (74 to 86 atoms): 76 to 163 s each on 16 vCPUs (AMD EPYC, Intel Xeon).", "RPBE single point on a slab in our DFT code, with a search for lower electronic states, 2 runs (74 to 86 atoms): 30 to 54 s each on 16 vCPUs (AMD EPYC).", "rev-vdW-DF2 force constants of an adsorbate by finite differences in our DFT code, 2 runs (86 atoms): 608 to 872 s each on 16 vCPUs (AMD EPYC, Intel Xeon)."]}